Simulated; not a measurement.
{"formula": "BaCr4Sb2O12", "space_group": "I4/m", "property": "orbital make-up of the electronic states", "method": {"name": "r²SCAN+U (U = 1 eV on Cr), with Löwdin's projections of the states", "program": "our DFT code", "known_error": "In our tests on eleven compounds of Cr to Ni, VASP's U, which acts on other orbitals than our DFT code's, gave the d states 1 to 9 points more of the valence edge, in one made the lowest empty state another band's, and moved the d states' centre up by up to 0.4 eV and the anion's p down by up to 0.6 in the five where those were compared, while another choice of orbitals often changes a share by 10 to 60% of itself."}, "notes": ["Our DFT code projects the states on free atoms' orbitals, made orthogonal by Löwdin's method, and our own script averages over energy, so counts and shares are approximate.", "A shell's centre is the mean energy of the middle 80% of its filled states, over all its element's atoms, and its marks are the means around their 10% and 90% points. Its count includes its share of the bonds, so a formally empty shell has one too.", "What a shell has below the lowest energy that is counted, as in the 2s bands of N, O and F, is left out, so its count can be short.", "Energies are from the valence-band top, and states are counted down to −12 eV, or −17 for Ba 5p and Sb 5s. A shell may have gaps between its marks, so its centre is a mean and needn't be a level. Weight in a distant band can pull a mark far out, and the centre too.", "The U lowers the filled states of the shell that it acts on and raises the empty ones, so these figures depend on its size.", "The shares of the highest filled and the lowest empty state are means over any states that are degenerate with them. Those within 0.3 eV can differ, since a flatter band nearby can outweigh that state.", "The rest of the states lies in shells that aren't named, such as most elements' outer s, or in no orbital, as between the atoms. Most metals' empty p shells aren't projected on, so their neighbours' counts and shares take in part of that weight.", "The empty d shell of Ba is projected on for the shares, and not for the counts.", "The d shell of Ba is wide enough to take in part of the neighbours' states, so its weight in the filled states can be too high.", "These states are calculated without spin–orbit coupling, which would split Ba 5p and Sb 5p.", "The remaining notes are on the crystal's structure and ground state.", "In our tests on oxides, the gap in r²SCAN with a U missed measured ones by 0.5 eV on average, and was about as often too wide as too narrow.", "r²SCAN+U can choose the wrong magnetic order, or give one to a crystal that really has none."], "caution": "The crystal's structure or ground state is in some doubt; see the notes after the results.", "values": {"filled_shells": {"Ba 5p": {"electrons_per_atom": 5.9, "centre_eV": -11.82, "lower_mark_eV": -12.1, "upper_mark_eV": -11.5}, "Cr 3d": {"electrons_per_atom": 4.1, "centre_eV": -2.09, "lower_mark_eV": -5.3, "upper_mark_eV": -0.2}, "Sb 5s": {"electrons_per_atom": 0.7, "centre_eV": -8.57, "lower_mark_eV": -8.9, "upper_mark_eV": -4.3}, "Sb 5p": {"electrons_per_atom": 1.0, "centre_eV": -5.54, "lower_mark_eV": -6.3, "upper_mark_eV": -2.8}, "O 2p": {"electrons_per_atom": 5.1, "centre_eV": -3.44, "lower_mark_eV": -6.1, "upper_mark_eV": -1.5}}, "shares_within_0.3_eV_of_the_valence_band_top_percent": {"Cr 3d": 60, "O 2p": 36, "the rest": 3}, "shares_within_0.3_eV_of_the_conduction_band_bottom_percent": {"Cr 3d": 59, "O 2p": 16, "Sb 5s": 11, "Ba 5d": 2, "Sb 5p": 1, "the rest": 12}, "shares_of_the_highest_filled_state_percent": {"Cr 3d": 55, "O 2p": 42, "the rest": 3}, "shares_of_the_lowest_empty_state_percent": {"Cr 3d": 60, "O 2p": 12, "Sb 5s": 10, "Ba 5d": 3, "Sb 5p": 1, "the rest": 14}}, "structure": {"cell": {"a": 10.101, "c": 9.059}, "sites": [["Ba", "4e", 0, 0, 0.2191], ["Cr", "16i", 0.1506, 0.3322, 0.1654], ["Sb", "8h", 0.1643, 0.6482, 0], ["O", "8h", 0.1528, 0.1969, 0], ["O", "8h", 0.1608, 0.4562, 0], ["O", "16i", 0.0424, 0.6681, 0.1682], ["O", "16i", 0.1529, 0.2014, 0.3345]], "relaxed_in": "r²SCAN+U (U = 1 eV on Cr)", "starting_structure": "a guess, made by putting other elements into another crystal's structure, and relaxing or resizing it with learned potentials"}, "ground_state": {"method": "r²SCAN+U", "program": "our DFT code", "energy_above_hull_meV_per_atom": 0, "magnetic_order": "antiferromagnetic"}, "notes_on_the_results": {"notes": ["The highest energy at which Ba 5p holds most of the states is −11.71 eV, and the next band begins 2.80 eV above that.", "The remaining notes are on the crystal's structure and ground state.", "In rougher runs, whose k-points may differ, another magnetic order lies only 2.0 meV per Cr above the one that is given, and has a gap in r²SCAN+U that is about 0.4 eV narrower."]}, "run_times": {"this_property": ["Our DFT code, r²SCAN+U single point with density of states, 2 runs (76 atoms, 3×3×3 k-mesh, 6×6×6 k-mesh for the density of states, spin-polarised): 10 to 11 min each on 16 vCPUs (AMD EPYC).", "Of these, the runs added for the analysis of the shells (methods run: r²SCAN+U) used 2.7 vCPU-hours.", "Of these, the runs added for the analysis of the band edges (methods run: r²SCAN+U) used 3.0 vCPU-hours.", "A calculation may also rest on runs that weren't added for it."]}}